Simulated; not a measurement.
{"formula": "FeNi8Si2", "space_group": "Immm", "property": "electric field gradients and quadrupole couplings", "method": {"name": "r²SCAN", "program": "our DFT code", "known_error": "In our tests on 74 crystals, none a known magnet or with a U, 83 quadrupole couplings lay typically 10% from the measured ones, but small ones can be far off, and in four salts with nearly degenerate d orbitals Fe's Mössbauer splittings were mostly 1.6 to 3 times too large."}, "notes": ["The gradients are for atoms at rest. Vzz is the tensor's principal value of largest size. A coupling is the size of eQVzz/h, for the isotope's tabulated quadrupole moment Q (Stone, IAEA, INDC(NDS)-0833, 2021). A site's number counts its element's sites in the structure's order.", "The gradients are those of the magnetic state, whose order, uneven filling of the orbitals or slight distortion can give a site a gradient or an asymmetry that the structure's symmetry forbids. Where it makes a site's atoms differ, the largest is given. An NQR line leaves out the hyperfine field of that order, which would split it.", "The remaining notes are on the crystal's structure and ground state.", "r²SCAN puts the magnetic metals Cr, Fe and Co too low in energy beside many of their compounds, so one that has been made can seem unstable, most of all where that element is among its competing phases.", "r²SCAN can give a metal moments that are too large, or that the real one lacks, and can choose the wrong order."], "caution": "Some of these results are doubtful; see the notes after them.", "structure": {"cell": {"a": 3.639, "b": 6.256, "c": 10.575}, "sites": [["Fe", "2a", 0, 0, 0], ["Ni", "4h", 0, 0.1995, 0.5], ["Ni", "4j", 0.5, 0, 0.1481], ["Ni", "8l", 0, 0.2796, 0.1615], ["Si", "4i", 0, 0, 0.3094]], "relaxed_in": "r²SCAN", "starting_structure": "a calculated one from the Alexandria database"}, "values": {"sites": {"Fe": {"Vzz_1e21_V_per_m2": -0.63, "asymmetry": 0.01}, "Ni1": {"Vzz_1e21_V_per_m2": -1.69, "asymmetry": 0.24, "Vzz_axis": "along c", "isotope": "61Ni", "quadrupole_coupling_size_MHz": 6.62, "highest_NQR_line_MHz": 3.34}, "Ni2": {"Vzz_1e21_V_per_m2": -2.25, "asymmetry": 0.82, "Vzz_axis": "along b", "isotope": "61Ni", "quadrupole_coupling_size_MHz": 8.83, "highest_NQR_line_MHz": 4.89}, "Ni3": {"Vzz_1e21_V_per_m2": 2.16, "asymmetry": 0.6, "Vzz_axis": "towards a neighbouring Si", "isotope": "61Ni", "quadrupole_coupling_size_MHz": 8.45, "highest_NQR_line_MHz": 4.48}, "Si": {"Vzz_1e21_V_per_m2": -1.25, "asymmetry": 0.72}}}, "ground_state": {"method": "r²SCAN", "program": "our DFT code", "energy_above_hull_meV_per_atom": 56, "magnetic_order": "antiferromagnetic"}, "notes_on_the_results": {"notes": ["By Löwdin's projections, Ni1's d orbitals hold 8.88 electrons, and dxy + dx²−y² − (dxz + dyz)/2 − dz² is 0.00, with z along the axis of Vzz; Ni2's d orbitals hold 8.88 electrons, and dxy + dx²−y² − (dxz + dyz)/2 − dz² is −0.05, with z along the axis of Vzz; Ni3's d orbitals hold 8.90 electrons, and dxy + dx²−y² − (dxz + dyz)/2 − dz² is −0.01, with z along the axis of Vzz. These counts move charge from anions to cations, so they compare only between sites with like neighbours, and to about 0.03 electron. A positive imbalance makes Vzz more positive, but uneven p orbitals, which aren't counted, often outweigh it.", "The gradient at Ni1, Ni2 and Ni3 is less sure than the known error says. In our repeats of gradients over 0.3 × 10²¹ V/m² that passed our other checks, our DFT code's and VASP's sizes differed by over a quarter at 17 of 48 sites of Ni and 12 of 44 of Ir, against 4% of all others.", "At Fe and Si, a coarser mesh of k-points may change the gradient by up to a quarter, or by 0.04 × 10²¹ V/m² where it is small.", "Where the asymmetry is near 1, Vzz's sign and axis say little."]}, "run_times": {"this_property": ["Our DFT code, r²SCAN single point with electric field gradients, 2 runs (22 atoms, spin-polarised): 1.9 min (360 k-points) and 3.5 min (810 k-points) on 16 vCPUs (AMD EPYC).", "Our DFT code, r²SCAN single point (22 atoms, 360 k-points, spin-polarised): 2.1 min on 16 vCPUs (AMD EPYC).", "Together these used 2.0 vCPU-hours."]}}